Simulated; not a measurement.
{"formula": "AlH3", "space_group": "Fd-3m", "property": "refractive index and optical absorption", "method": {"name": "r²SCAN by independent particles, moved to HSE06's gap, without excitons, local fields, phonons or spin–orbit coupling", "program": "dft", "known_error": "In our tests on 54 crystals with direct gaps over 1.2 eV, it missed the refractive index measured below the gap by 3% on average, while Abbe numbers were about a quarter too high, and absorption near the edge was often only half the measured."}, "notes": ["The remaining notes are on the crystal's structure and ground state.", "A real form can lie above another if it is made at high pressure or temperature. DFT can also misrank two forms, as r²SCAN puts rutile above anatase, and hcp Co above bcc.", "The gap in r²SCAN is typically 20 to 30% too narrow, by our tests."], "structure": {"origin_choice": 2, "cell": {"a": 9.003}, "sites": [["Al", "16c", 0, 0, 0], ["H", "48f", 0.3191, 0.125, 0.125]], "relaxed_in": "r²SCAN", "starting_structure": "a calculated one from the Materials Project"}, "values": {"refractive_index_at_long_wavelengths": 1.75, "electronic_permittivity": 3.07, "refractive_index_at_589_nm": 1.8, "abbe_number": 25, "onset_of_direct_absorption_at_1_per_μm_eV": 5.39, "onset_above_band_gap_eV": 1.07, "onset_of_direct_absorption_at_10_per_μm_eV": 5.49, "direct_absorption_at_589_nm_per_μm": 0, "efficiency_of_an_ideal_solar_cell_0.5_μm_thick_by_direct_absorption_percent": 0.0}, "ground_state": {"method": "r²SCAN", "program": "dft", "energy_above_hull_meV_per_atom": 10, "magnetic_order": "none"}, "notes_on_the_results": {"notes": ["Every transition is moved up by 0.52 eV, which makes the least direct gap 4.56 eV, as in HSE06. The band gap in HSE06 is 4.32 eV, and without phonons nothing is absorbed between the two.", "The transition across r²SCAN's least direct gap, at Γ, is forbidden or nearly so: its Kane energy 2|p|²/m is under 0.01 eV. No transition at that point up to 3.0 eV higher has a mean Kane energy of 1 eV.", "Direct absorption that is under 1 per μm, but can still matter in a thick piece, begins at the least direct gap of 4.56 eV.", "Up to 12 eV, the mean ε₂, smoothed by 0.1 eV, has peaks of 6.1 at 6.3 eV, 5.9 at 7.3 eV and 5.0 at 9.3 eV.", "The onsets share the error of HSE06's gap. In our tests on crystals other than halides to which it gave 4 to 6 eV, HSE06 missed 14 measured band gaps by 0.4 eV on average, nearly always too narrow, and 28 edges of absorption by as much, either way.", "The remaining notes are on the crystal's structure and ground state.", "The crystal lies 10 meV per atom above another structure of this formula, one from the Materials Project in space group R-3c."]}, "run_times": {"this_property": ["HSE06 single point with band energies (16 atoms, 3×3×3 k-mesh, bands at 3 k-points): 6 s on 16 vCPUs (AMD EPYC).", "r²SCAN single point with independent-particle optics (16 atoms, 5×5×5 k-mesh, 55 bands, k·p interpolation between the k-points): 16 s on 4 vCPUs (AMD EPYC).", "r²SCAN single point with independent-particle optics (16 atoms, 5×5×5 k-mesh, 1 k-point for the optics, 26 empty bands): 4 s on 4 vCPUs (AMD EPYC).", "Together these used 2.9 vCPU-minutes."]}}